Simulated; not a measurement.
{"series": "on several surfaces: first SiH(NMe₂)₃ binds at X–H and loses NMe₂ as HNMe₂; and in this step one grafted NMe₂ takes a hydrogen from another and leaves as HNMe₂", "what_changes": "the surface", "about": "These values are gathered from the members' own records, and the series may have further members that aren't given here. A pair of members is compared in the methods that have both. The methods disagree on it if two put it in opposite orders, each by more than any stated margin, and it's otherwise too close to tell if one is within that margin. Signs are counted likewise. A percentage is null where the mean size is within the margin. Agreement between methods doesn't show that they're right.", "quantities": [{"quantity": "the barrier from the lowest earlier minimum on the surface to the saddle, in eV", "methods_and_checks": ["Plane-wave PAW DFT on slabs in the DFT code, with no zero-point terms. A learned potential proposed the structures, r²SCAN+rVV10 converged them, and any other method is a single point on those. This sort of step hasn't been checked against measurements. Where 17 of our saddles' energies from the gas were set against experiments, mostly for small molecules on silicon and metals, r²SCAN+rVV10 was off by 0.38 eV on average (70% of their mean size), and too low in 16. On the same structures the error was 0.30 eV (55%) in rev-vdW-DF2, 0.28 eV (51%) in RPBE. RPBE has no dispersion term, so can put a state that dispersion binds, as it does a large adsorbed molecule, far too high. The methods' agreement is therefore also counted without it. A value “on a cluster” is a hybrid's on the slab, corrected to the named method on a cluster that is cut from it, and so isn't independent of that hybrid's."], "members": [{"member": "amorphous SiO₂ with 4.1 OH per nm²", "note": "Its own record lists a doubt. It lies at whichever site of one amorphous patch its own search chose, so a difference from another member can be that of their sites.", "r²SCAN+rVV10": 2.54, "CCSD(T) on a cluster": 2.71, "HSE06-D3(BJ)": 2.57, "rev-vdW-DF2": 2.43, "RPBE": 2.35, "ωB97M-V": 2.66}, {"member": "α-cristobalite SiO₂(101) with 4.9 single silanols per nm²", "note": "Its own record lists a doubt.", "r²SCAN+rVV10": 2.59, "CCSD(T) on a cluster": 2.74, "HSE06-D3(BJ)": 2.6, "rev-vdW-DF2": 2.48, "RPBE": 2.54, "ωB97M-V": 2.7}], "agreement": {"margin": 0.03, "all methods but CCSD(T) on a cluster and RPBE": {"on_each_member's_sign": {"agree": 2, "disagree": 0}, "on_each_pair's_order": {"agree": 0, "disagree": 0, "too_close_to_tell": 1}}, "all methods": {"on_each_member's_sign": {"agree": 2, "disagree": 0}, "on_each_pair's_order": {"agree": 0, "disagree": 0, "too_close_to_tell": 1}}, "HSE06-D3(BJ) against r²SCAN+rVV10": {"on_each_member's_sign": {"agree": 2, "disagree": 0}, "on_each_pair's_order": {"agree": 0, "disagree": 0, "too_close_to_tell": 1}, "mean_difference": 0.02, "mean_absolute_difference_as_percent_of_the_mean_size": 0.8, "mean_absolute_difference_in_changes_between_members_as_percent_of_their_mean_size": 40.0}, "rev-vdW-DF2 against r²SCAN+rVV10": {"on_each_member's_sign": {"agree": 2, "disagree": 0}, "on_each_pair's_order": {"agree": 1, "disagree": 0}, "mean_difference": -0.11, "mean_absolute_difference_as_percent_of_the_mean_size": 4.3, "mean_absolute_difference_in_changes_between_members_as_percent_of_their_mean_size": 0.0}, "ωB97M-V against r²SCAN+rVV10": {"on_each_member's_sign": {"agree": 2, "disagree": 0}, "on_each_pair's_order": {"agree": 1, "disagree": 0}, "mean_difference": 0.115, "mean_absolute_difference_as_percent_of_the_mean_size": 4.5, "mean_absolute_difference_in_changes_between_members_as_percent_of_their_mean_size": 20.0}, "CCSD(T) on a cluster against r²SCAN+rVV10": {"on_each_member's_sign": {"agree": 2, "disagree": 0}, "on_each_pair's_order": {"agree": 0, "disagree": 0, "too_close_to_tell": 1}, "mean_difference": 0.16, "mean_absolute_difference_as_percent_of_the_mean_size": 6.2, "mean_absolute_difference_in_changes_between_members_as_percent_of_their_mean_size": 40.0}, "RPBE against r²SCAN+rVV10": {"on_each_member's_sign": {"agree": 2, "disagree": 0}, "on_each_pair's_order": {"agree": 1, "disagree": 0}, "mean_difference": -0.12, "mean_absolute_difference_as_percent_of_the_mean_size": 4.7, "mean_absolute_difference_in_changes_between_members_as_percent_of_their_mean_size": 280.0}}}, {"quantity": "the largest rise on the whole way from the reactants to the products, any desorption included, in eV", "methods_and_checks": ["Plane-wave PAW DFT on slabs in the DFT code, with no zero-point terms. A learned potential proposed the structures, r²SCAN+rVV10 converged them, and any other method is a single point on those. This sort of step hasn't been checked against measurements. Where 17 of our saddles' energies from the gas were set against experiments, mostly for small molecules on silicon and metals, r²SCAN+rVV10 was off by 0.38 eV on average (70% of their mean size), and too low in 16. On the same structures the error was 0.30 eV (55%) in rev-vdW-DF2, 0.28 eV (51%) in RPBE. RPBE has no dispersion term, so can put a state that dispersion binds, as it does a large adsorbed molecule, far too high. The methods' agreement is therefore also counted without it. A value “on a cluster” is a hybrid's on the slab, corrected to the named method on a cluster that is cut from it, and so isn't independent of that hybrid's."], "members": [{"member": "amorphous SiO₂ with 4.1 OH per nm²", "note": "Its own record lists a doubt. It lies at whichever site of one amorphous patch its own search chose, so a difference from another member can be that of their sites.", "r²SCAN+rVV10": 2.9, "CCSD(T) on a cluster": 2.97, "HSE06-D3(BJ)": 2.91, "rev-vdW-DF2": 2.77, "RPBE": 2.35, "ωB97M-V": 2.93}, {"member": "α-cristobalite SiO₂(101) with 4.9 single silanols per nm²", "note": "Its own record lists a doubt.", "r²SCAN+rVV10": 2.59, "CCSD(T) on a cluster": 2.74, "HSE06-D3(BJ)": 2.6, "rev-vdW-DF2": 2.48, "RPBE": 2.54, "ωB97M-V": 2.7}], "agreement": {"margin": 0.03, "all methods but CCSD(T) on a cluster and RPBE": {"on_each_member's_sign": {"agree": 2, "disagree": 0}, "on_each_pair's_order": {"agree": 1, "disagree": 0}}, "all methods": {"on_each_member's_sign": {"agree": 2, "disagree": 0}, "on_each_pair's_order": {"agree": 0, "disagree": 1}}, "HSE06-D3(BJ) against r²SCAN+rVV10": {"on_each_member's_sign": {"agree": 2, "disagree": 0}, "on_each_pair's_order": {"agree": 1, "disagree": 0}, "mean_difference": 0.01, "mean_absolute_difference_as_percent_of_the_mean_size": 0.4, "mean_absolute_difference_in_changes_between_members_as_percent_of_their_mean_size": 0.0}, "rev-vdW-DF2 against r²SCAN+rVV10": {"on_each_member's_sign": {"agree": 2, "disagree": 0}, "on_each_pair's_order": {"agree": 1, "disagree": 0}, "mean_difference": -0.12, "mean_absolute_difference_as_percent_of_the_mean_size": 4.4, "mean_absolute_difference_in_changes_between_members_as_percent_of_their_mean_size": 6.5}, "ωB97M-V against r²SCAN+rVV10": {"on_each_member's_sign": {"agree": 2, "disagree": 0}, "on_each_pair's_order": {"agree": 1, "disagree": 0}, "mean_difference": 0.07, "mean_absolute_difference_as_percent_of_the_mean_size": 2.6, "mean_absolute_difference_in_changes_between_members_as_percent_of_their_mean_size": 25.8}, "CCSD(T) on a cluster against r²SCAN+rVV10": {"on_each_member's_sign": {"agree": 2, "disagree": 0}, "on_each_pair's_order": {"agree": 1, "disagree": 0}, "mean_difference": 0.11, "mean_absolute_difference_as_percent_of_the_mean_size": 4.0, "mean_absolute_difference_in_changes_between_members_as_percent_of_their_mean_size": 25.8}, "RPBE against r²SCAN+rVV10": {"on_each_member's_sign": {"agree": 2, "disagree": 0}, "on_each_pair's_order": {"agree": 0, "disagree": 1}, "mean_difference": -0.3, "mean_absolute_difference_as_percent_of_the_mean_size": 10.9, "mean_absolute_difference_in_changes_between_members_as_percent_of_their_mean_size": 161.3}}}, {"quantity": "the reaction energy, in eV", "methods_and_checks": ["Plane-wave PAW DFT on slabs in the DFT code, with no zero-point terms. A learned potential proposed the structures, r²SCAN+rVV10 converged them, and any other method is a single point on those. This sort of step hasn't been checked against measurements. Where 17 of our saddles' energies from the gas were set against experiments, mostly for small molecules on silicon and metals, r²SCAN+rVV10 was off by 0.38 eV on average (70% of their mean size), and too low in 16. On the same structures the error was 0.30 eV (55%) in rev-vdW-DF2, 0.28 eV (51%) in RPBE. RPBE has no dispersion term, so can put a state that dispersion binds, as it does a large adsorbed molecule, far too high. The methods' agreement is therefore also counted without it. A value “on a cluster” is a hybrid's on the slab, corrected to the named method on a cluster that is cut from it, and so isn't independent of that hybrid's."], "members": [{"member": "amorphous SiO₂ with 4.1 OH per nm²", "note": "Its own record lists a doubt. It lies at whichever site of one amorphous patch its own search chose, so a difference from another member can be that of their sites.", "r²SCAN+rVV10": 2.69, "HSE06-D3(BJ)": 2.68, "rev-vdW-DF2": 2.54, "RPBE": 1.81, "ωB97M-V": 2.75}, {"member": "α-cristobalite SiO₂(101) with 4.9 single silanols per nm²", "note": "Its own record lists a doubt.", "r²SCAN+rVV10": 2.62, "CCSD(T) on a cluster": 2.69, "HSE06-D3(BJ)": 2.59, "rev-vdW-DF2": 2.48, "RPBE": 1.79, "ωB97M-V": 2.66}], "agreement": {"margin": 0.03, "all methods but RPBE and CCSD(T) on a cluster": {"on_each_member's_sign": {"agree": 2, "disagree": 0}, "on_each_pair's_order": {"agree": 1, "disagree": 0}}, "all methods": {"on_each_member's_sign": {"agree": 2, "disagree": 0}, "on_each_pair's_order": {"agree": 0, "disagree": 0, "too_close_to_tell": 1}}, "HSE06-D3(BJ) against r²SCAN+rVV10": {"on_each_member's_sign": {"agree": 2, "disagree": 0}, "on_each_pair's_order": {"agree": 1, "disagree": 0}, "mean_difference": -0.02, "mean_absolute_difference_as_percent_of_the_mean_size": 0.8, "mean_absolute_difference_in_changes_between_members_as_percent_of_their_mean_size": 28.6}, "rev-vdW-DF2 against r²SCAN+rVV10": {"on_each_member's_sign": {"agree": 2, "disagree": 0}, "on_each_pair's_order": {"agree": 1, "disagree": 0}, "mean_difference": -0.145, "mean_absolute_difference_as_percent_of_the_mean_size": 5.5, "mean_absolute_difference_in_changes_between_members_as_percent_of_their_mean_size": 14.3}, "ωB97M-V against r²SCAN+rVV10": {"on_each_member's_sign": {"agree": 2, "disagree": 0}, "on_each_pair's_order": {"agree": 1, "disagree": 0}, "mean_difference": 0.05, "mean_absolute_difference_as_percent_of_the_mean_size": 1.9, "mean_absolute_difference_in_changes_between_members_as_percent_of_their_mean_size": 28.6}, "RPBE against r²SCAN+rVV10": {"on_each_member's_sign": {"agree": 2, "disagree": 0}, "on_each_pair's_order": {"agree": 0, "disagree": 0, "too_close_to_tell": 1}, "mean_difference": -0.855, "mean_absolute_difference_as_percent_of_the_mean_size": 32.2, "mean_absolute_difference_in_changes_between_members_as_percent_of_their_mean_size": 71.4}}}]}